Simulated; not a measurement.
{"title": "Selective deposition: Ru(tmm)(CO)₃ [tricarbonyl(trimethylenemethane)ruthenium] on a layer of the inhibitor BuCCH [1-hexyne] on bare Ru(0001)", "layer": {"each_molecule_binds_by": "BuCCH → C₆H₉* + ½ H₂", "molecules_in_the_full_cell": 10, "molecules_per_nm2": 6.3, "note": "The layer is taken as given here, whether or not it would form and last at a process's temperature."}, "notation": "A star marks what is bound to the surface, and an inhibitor's group is written as its formula in square brackets.", "series": [{"series": "Selective deposition: Ru(tmm)(CO)₃ [tricarbonyl(trimethylenemethane)ruthenium] on a layer of BuCCH [1-hexyne] on each surface", "what_changes": "the surface"}, {"series": "Selective deposition: each precursor on a layer of BuCCH [1-hexyne] on bare Ru(0001)", "what_changes": "the precursor"}, {"series": "Selective deposition: Ru(tmm)(CO)₃ [tricarbonyl(trimethylenemethane)ruthenium] on a layer of each inhibitor on bare Ru(0001)", "what_changes": "the inhibitor"}], "method": {"slab": "The slab was cut from the bulk crystal, with 4 atomic layers. The lowest 2 are held at the bulk's places. Its pattern was then repeated in a wider cell. Learned potentials proposed the layer's packing. For this record DFT relaxed all but the 50 held atoms of the slab's 250 (Ru₁₀₀C₆₀H₉₀), in a periodic cell of 13.49 by 13.49 Å at 120° (1.57 nm²) that is 32.5 Å high. Those atoms and that height are the full layer's.", "dft": "Plane-wave PAW DFT, with a cutoff of 540 eV (around which the plane waves fade out), a 2×2 mesh of k-points shifted from Γ by 0.5 and 0.5 of a step, Gaussian smearing of 0.2 eV and a dipole correction. Each gas is one molecule in a box, at the same cutoff. Structures were converged on r²SCAN+rVV10's own forces, to 0.05 eV/Å, or at worst 0.1, unless a doubt says otherwise, by our optimiser, in which a learned potential only chooses the next point. Each energy is then a single point with a search for lower electronic states, magnetic ones included. The values in optB88-vdW and rev-vdW-DF2 are such single points on r²SCAN+rVV10's structures, and not those methods' own minima or saddles.", "search": "The structures were proposed by the potential PET-MAD (PET-MAD-S 1.6, learned from r²SCAN without spin), with D3(BJ) added. For binding, the whole precursor was dropped on the layer from up to 40 starts, and the lowest were briefly annealed with the layer. A reaction's own start counts as bound too, unless the potential's way in to it has a hump that would hinder it. A lower start behind such a hump is noted, or listed as a reaction if it binds by over 1.8 eV. Each search's energies count from the lowest, in DFT, of a few forms of the layer alone, among them any lower one that it had itself made. These reactions were searched, unless a note says otherwise: up to three sorts with the face itself, at the roomiest places that the layer leaves, and the likeliest of a few sorts of attack on the inhibitor. For each, the precursor was lowered into the layer from up to 40 starts, held with its bonds half made, and annealed. The lowest structures were climbed to saddles, or scanned along those bonds. Where the top was low, the precursor was also drawn back out by stages, to look for a higher point on its way in. DFT then converged the best path's top and its products, but didn't follow the path between them. A saddle has a negative curvature in DFT along the reacting bonds, and may have soft unstable motions besides. Where none was reached, the top is a structure that springs held, without the springs' energy, which can lie above or below the true saddle. Where the way in has a top too, the values are for the one whose free energy at 500 K is estimated to be higher, and each rate takes whichever is higher by its own method and temperature. A second learned potential also annealed some of the best structures, and its structure is used where DFT found that clearly lower. A lower pose or path, or another reaction altogether, may exist.", "states": "All of these are r²SCAN+rVV10's, unless a key names another method. An atom's number is its place in the cell, and a bonded neighbour is any atom within about 1.3 times the sum of the covalent radii, which at a saddle can be a mere contact. Energies count from the surface before the step, with any arriving gas far away. Atoms' moments are Hirshfeld's. The dipole is the whole cell's, and is positive where its positive end is on top. The room above a site is the mean distance to the inhibitors' nearest heavy atom from points 1.5, 3 and 4.5 Å above it, each counted up to 6 Å. Positions are those of the precursor and the atoms that hold it, with the vacuum along +z.", "rates": "Rates are by transition-state theory, from each named method's energies on r²SCAN+rVV10's structures, with a value for each temperature. The spread is the range of the methods' logarithms. rev-vdW-DF2 and optB88-vdW are close kin, so their agreement shows little. Gases are ideal, with their translation, rigid rotation, symmetry number and spin. Estimated vibrations come from a rule of ours, which turns a gas's rigid motions into soft vibrations and is fitted to calculated ones, so their prefactors are only typical ones. On 919 calculated states, most of them outside that fit, it misses the free energy's thermal part by 12% on average (about 13-fold in a rate at 280 °C), and by far more with bulky ligands, so it's shifted to match a like calculated state where there is one. For a bulky precursor that is bonded or reacting on an insulator's layer, that shift instead comes from fits of ours to how tightly its structure is held, made on about 4,000 calculated states. With each face left out in turn, they miss those states' thermal part by 5% on average (about threefold in a rate at 250 °C). They're less sure in the most crowded states, and at a top that is no saddle. On a conductor's layer the same fits are used, and are less sure, since they were made on insulators. They're corrected there by half of their mean miss on the clean face, for that precursor or else for others. Every site is taken to cover 0.2 nm², to match the calculated one, to ignore its neighbours and to trap each molecule that strikes it while it's empty. Desorption follows from that by detailed balance. “At once” marks a constant over kT/h, about 10¹³ s⁻¹, where this theory fails and no spread is given. A reaction's rate is how fast an unreacted site is converted for good, if that were its only reaction. A product can fall back until its by-product leaves, or until a further step uses it up, which is assumed to take a second. Only the time that a site spends unreacted is counted, so a rate can exceed that step's. An H atom that splits off an arriving molecule on a metal is assumed not to return. The rate includes the wait for a molecule, so it can't exceed the collisions, and methods that all reach that limit may still differ on the barrier. Tunnelling, other conformers and a weakly bound molecule's free gliding are left out, so the spread isn't the whole error. These are single steps on an ideal face, and not rates of growth."}, "known_errors": ["This method's transition states missed our check against measurements: r²SCAN+rVV10 put 18 of 19, mostly of small molecules on silicon and metals, lower against the gas than experiments do, and was off by 0.38 eV on average (76% of their mean size, or 3.7 decades in a rate at 250 °C), and rev-vdW-DF2 by 0.30 eV (59%). A second check judged r²SCAN+rVV10's mean errors by pass marks that we fixed beforehand. Its measurements are mostly of small molecules, and its desorptions mostly of weakly bound ones, near 200 K. The 55 free-energy barriers to desorption from metals were 22% off, mostly too high, which passes, but is no better than guessing one value for all (rev-vdW-DF2 was 30% off, mostly too low, and misses). Without Au and Ag r²SCAN+rVV10's error is 32%, which would miss. The 31 on bare oxides and graphite were 18% off, which passes (rev-vdW-DF2 was 29% off, and misses). The 20 prefactors of desorption were 1.5 decades off, mostly too high, which only just passes, but is no better than guessing one value for all. The 16 free-energy barriers to a first reaction on metals were 26% off, mostly too low, which misses (rev-vdW-DF2 was 26% off, mostly too low, and misses). The 14 free-energy barriers to a layer's decomposition on metals were 51% off, mostly too high, which misses, and is no better than guessing one value for all (rev-vdW-DF2 was 50% off, and misses). The worst was four times too high, in a perfect layer that left its fragments no free site, and 3 more layers gave no value. The 10 chances that a precursor reacts at a collision were 4.2 decades off, too high in 8, which misses, and is no better than guessing one value for all (rev-vdW-DF2 was 4.0 decades off, too high in 8, and misses). About half of those references are our estimates from the dose that saturates a face, whereas the calculation is for its best site. The 12 chances that H₂ or CH₄ reacts at a collision with a metal were 1.6 decades off, too high in 12, which passes (rev-vdW-DF2 was 1.0 decades off, too high in 10, and passes). The 43 full layers' densities were 27% off, which misses. On metals the outcome was right for 42 of 43 molecules that react on heating, and 18 of 27 that leave whole, which misses. Another 5 of its slowest cases hadn't ended. No rate was checked for a precursor of Mo, Ru or Hf, on a native oxide, or for any precursor on a layer.", "The layer is one packing in a small periodic cell, on an ideal slab, and a missing molecule repeats in every cell. A real layer has a range of gaps, and boundaries and dirt, and can spread aside to make room. A co-reactant can also change it, as by hydrolysing a silane's remaining ligands. So these numbers don't say whether a real film grows. No barrier in a layer has been checked against a measurement.", "Forty cases on layers were searched again, from another seed and with twice the effort. In r²SCAN+rVV10, 76 bound states moved by 0.06 eV on average (5% of the binding), and three were lower by 0.2 to 0.9 eV. 126 reactions' tops moved by 0.15 eV (13% of their mean distance from the gas's level): 12 were lower by 0.2 to 1.3 eV, and 14 higher by 0.2 to 1.0. So the fastest rate at 250 °C moved over a hundredfold on 17 of 75 faces. Both searches share their potentials and their rules for sites, and can miss the same path.", "Outside the rates, energies are electronic ones, extrapolated to no smearing, with no zero-point, thermal or entropy terms and no spin–orbit coupling. They hold for this slab and coverage, and the slab's size wasn't varied for this case.", "These are calculated steps on ideal slabs, and no forecast of whether or where a film grows, even where the methods agree. A rule that we built on such steps called 22 of 50 published cases of selective deposition rightly (44%), where always saying “no selectivity” gets 25."], "on_the_full_layer": {"the_layer_alone": {"room_above_the_roomiest_site_Å": 1.7, "work_function_eV": 3.33, "dipole_e_Å": 1.6}, "binding": {"value": {"quantity": "adsorption energy of the whole precursor, which is negative where it binds", "eV": {"r²SCAN+rVV10": -0.38, "optB88-vdW": -0.5, "rev-vdW-DF2": -0.31}, "agreement": "The slab's 3 methods with dispersion agree on the sign, and span 0.19 eV, or 50% of r²SCAN+rVV10's value."}, "held_by": "no bond or hydrogen bond, going by distances", "shortest_distances_Å": {"its O to an inhibitor's H": 2.69}, "height_of_its_Ru_above_the_undisturbed_layer's_highest_heavy_atom_Å": 3.8, "bader_charge_of_the_bound_molecule_e": -0.01}, "reactions": [{"sort": "scission of its Ru–CO bond", "equation": "Ru(tmm)(CO)₃ → Ru(tmm)(CO)₂* + CO*"}, {"sort": "scission of one of its C–H bonds", "equation": "Ru(tmm)(CO)₃ → C₇H₅O₃Ru* + H*, by C–H scission"}], "not_searched": ["No attack on the inhibitor was searched, since none of the usual sorts suits it and this precursor."], "rates": {"celsius": [150, 250, 350], "gas_pressure_Pa": 10, "log10_collisions_with_a_site_per_second": [4.2, 4.2, 4.1], "the_whole_molecule": {"vibrations": "estimated", "entropy_of_adsorption_J_per_mol_K_at_250_C_and_1_bar": -184, "desorption": {"log10_rate_constant_per_second": {"r²SCAN+rVV10": ["at once", "at once", "at once"], "rev-vdW-DF2": ["at once", "at once", "at once"], "optB88-vdW": ["at once", "at once", "at once"]}}, "log10_share_of_sites_taken_if_it_did_not_react": {"r²SCAN+rVV10": [-10.1, -10.8, -11.3], "rev-vdW-DF2": [-11.0, -11.5, -11.8], "optB88-vdW": [-8.8, -9.7, -10.3], "spread": [2.2, 1.8, 1.5]}}, "reactions": [{"equation": "Ru(tmm)(CO)₃ → Ru(tmm)(CO)₂* + CO*"}, {"equation": "Ru(tmm)(CO)₃ → C₇H₅O₃Ru* + H*, by C–H scission"}]}}, "on_the_layer_with_one_molecule_missing": {"the_layer_alone": {"room_above_the_roomiest_site_Å": 2.8, "work_function_eV": 3.42, "dipole_e_Å": 1.52}, "binding": {"value": {"quantity": "adsorption energy of the whole precursor, which is negative where it binds", "eV": {"r²SCAN+rVV10": -0.44, "optB88-vdW": -0.56, "rev-vdW-DF2": -0.36}, "agreement": "The slab's 3 methods with dispersion agree on the sign, and span 0.20 eV, or 45% of r²SCAN+rVV10's value."}, "held_by": "no bond or hydrogen bond, going by distances", "shortest_distances_Å": {"its C to an inhibitor's H": 2.73}, "height_of_its_Ru_above_the_undisturbed_layer's_highest_heavy_atom_Å": 3.1, "bader_charge_of_the_bound_molecule_e": 0.0}, "reactions": [{"sort": "scission of its Ru–CO bond", "equation": "Ru(tmm)(CO)₃ → Ru(tmm)(CO)₂* + CO*"}, {"sort": "scission of one of its C–H bonds", "equation": "Ru(tmm)(CO)₃ → C₇H₅O₃Ru* + H*, by C–H scission", "outcome": "DFT converged a saddle, which in the learned potential leads from the whole precursor to the products. On the way in between the inhibitors, the potential found no hump that lay above both its own top of the reaction and a level 1.1 eV under the gas.", "values": [{"quantity": "energy of the saddle, from the layer and the gas apart", "eV": {"r²SCAN+rVV10": 1.99, "optB88-vdW": 2.28, "rev-vdW-DF2": 2.5}, "agreement": "The slab's 3 methods with dispersion agree on the sign, and span 0.51 eV, or 26% of r²SCAN+rVV10's value."}, {"quantity": "barrier, from the bound precursor to the saddle", "eV": {"r²SCAN+rVV10": 2.42, "optB88-vdW": 2.84, "rev-vdW-DF2": 2.86}, "agreement": "The slab's 3 methods with dispersion span 0.44 eV, or 18% of r²SCAN+rVV10's value."}, {"quantity": "that top less the same reaction's on the clean face, each from its own reactants apart, in its own cell and at its own best site, which needn't be the same one", "eV": {"r²SCAN+rVV10": 5.9, "optB88-vdW": 5.17, "rev-vdW-DF2": 5.78}, "agreement": "The slab's 3 methods with dispersion agree on the sign, and span 0.73 eV, or 12% of r²SCAN+rVV10's value."}, {"quantity": "reaction energy with all the products on the surface, from the layer and the gas apart", "eV": {"r²SCAN+rVV10": 1.73, "optB88-vdW": 2.07, "rev-vdW-DF2": 2.28}, "agreement": "The slab's 3 methods with dispersion agree on the sign, and span 0.55 eV, or 32% of r²SCAN+rVV10's value."}], "states": [{"state": "the reaction's top", "energy_eV": 1.99, "lengths_Å": {"C237–H241": 1.64, "H241–Ru84": 1.62, "C237–Ru89": 2.44}, "height_of_its_Ru_above_the_undisturbed_layer's_highest_heavy_atom_Å": -1.6, "bonded_neighbours_Å": {"Ru84": "H241 1.62, C237 2.07, 9 Ru at 2.63 to 2.73", "Ru89": "H242 1.99, C237 2.44, 9 Ru at 2.59 to 2.77", "C237": "H242 1.15, C238 1.47, Ru84 2.07, Ru85 2.19, Ru89 2.44", "H241": "Ru84 1.62"}, "bader_charges_e": {"Ru84": 0.13, "Ru89": 0.13, "C237": -0.33, "H241": -0.02}, "moments_muB": {"cell": 0.94, "Ru84": 0.0, "Ru89": 0.0, "C237": 0.0, "H241": 0.0}, "work_function_eV": 3.97, "dipole_e_Å": 1.03}, {"state": "the products on the surface", "energy_eV": 1.73, "lengths_Å": {"C237–H241": 2.5, "H241–Ru84": 1.76, "C237–Ru89": 2.38}, "height_of_its_Ru_above_the_undisturbed_layer's_highest_heavy_atom_Å": -1.6, "bonded_neighbours_Å": {"Ru84": "H241 1.76, C237 2.04, 9 Ru at 2.60 to 2.77", "Ru89": "H242 1.93, C237 2.38, 9 Ru at 2.58 to 2.76", "C237": "H242 1.16, C238 1.46, Ru84 2.04, Ru85 2.16, Ru89 2.38", "H241": "Ru84 1.76, Ru88 1.85, Ru83 1.87"}, "bader_charges_e": {"Ru84": 0.21, "Ru89": 0.15, "C237": -0.38, "H241": -0.17}, "moments_muB": {"cell": 0.96, "Ru84": 0.0, "Ru89": 0.0, "C237": 0.0, "H241": 0.0}, "work_function_eV": 3.99, "dipole_e_Å": 1.01}], "positions_Å": {"the reaction's top": "Ru84 2.70 3.07 12.37; Ru85 0.04 3.05 12.57; Ru89 1.39 5.38 12.32; Ru236 2.28 3.02 17.60; C237 1.58 3.64 14.01; C238 1.34 3.01 15.33; C239 0.60 3.67 16.33; C240 1.93 1.78 15.74; H241 3.17 3.28 13.91; H242 1.57 4.77 14.20; H243 -0.07 3.08 16.92; H244 0.28 4.69 16.17; H245 1.28 1.01 16.15; H246 2.72 1.38 15.11; C247 1.99 4.30 18.98; O248 1.74 4.96 19.89; C249 4.06 2.66 18.17; O250 5.10 2.54 18.63; C251 1.56 1.68 18.73; O252 1.29 0.92 19.56"}}], "not_searched": ["No attack on the inhibitor was searched, since none of the usual sorts suits it and this precursor."], "rates": {"celsius": [150, 250, 350], "gas_pressure_Pa": 10, "log10_collisions_with_a_site_per_second": [4.2, 4.2, 4.1], "the_whole_molecule": {"vibrations": "estimated", "entropy_of_adsorption_J_per_mol_K_at_250_C_and_1_bar": -184, "desorption": {"log10_rate_constant_per_second": {"r²SCAN+rVV10": ["at once", "at once", "at once"], "rev-vdW-DF2": ["at once", "at once", "at once"], "optB88-vdW": [12.2, "at once", "at once"]}}, "log10_share_of_sites_taken_if_it_did_not_react": {"r²SCAN+rVV10": [-9.5, -10.3, -10.8], "rev-vdW-DF2": [-10.4, -11.0, -11.4], "optB88-vdW": [-7.9, -9.0, -9.8], "spread": [2.5, 2.0, 1.6]}}, "reactions": [{"equation": "Ru(tmm)(CO)₃ → Ru(tmm)(CO)₂* + CO*"}, {"equation": "Ru(tmm)(CO)₃ → C₇H₅O₃Ru* + H*, by C–H scission", "note": "By r²SCAN+rVV10 at 150 °C its H could return within a second, so its rate holds only if that H is carried off.", "vibrations": "estimated", "over_its_transition_state_from_the_bound_molecule": {"log10_prefactor_per_second_at_250_C": 10.9, "arrhenius_activation_energy_eV_at_250_C": {"r²SCAN+rVV10": 2.21, "rev-vdW-DF2": 2.65, "optB88-vdW": 2.63}, "log10_rate_constant_per_second": {"r²SCAN+rVV10": [-15.4, -10.4, -7.0], "rev-vdW-DF2": [-20.7, -14.7, -10.6], "optB88-vdW": [-20.4, -14.4, -10.4], "spread": [5.3, 4.3, 3.6]}}, "log10_reverse_rate_constant_per_second": {"r²SCAN+rVV10": [9.8, 10.3, 10.7], "rev-vdW-DF2": [10.3, 10.7, 11.0], "optB88-vdW": [10.4, 10.8, 11.1], "spread": [0.6, 0.5, 0.4]}, "log10_chance_that_a_colliding_molecule_reacts_before_it_leaves": {"r²SCAN+rVV10": [-29.1, -24.8, -21.9], "rev-vdW-DF2": [-35.3, -29.8, -26.1], "optB88-vdW": [-32.6, -27.6, -24.3], "spread": [6.2, 5.0, 4.2]}, "log10_rate_per_site_per_second_if_it_were_the_only_reaction": {"r²SCAN+rVV10": [-24.9, -20.7, -17.8], "rev-vdW-DF2": [-31.0, -25.7, -22.0], "optB88-vdW": [-28.3, -23.5, -20.1], "spread": [6.1, 5.0, 4.2]}}]}}, "run_times": ["annealing of the layer with the learned potential PET-MAD and D3(BJ), 2 runs (235 to 250 atoms): 808 to 1,422 s each on 16 vCPUs (AMD EPYC).", "search for the precursor's poses on the layer with the learned potential PET-MAD and D3(BJ), 2 runs (252 to 267 atoms): 2,554 to 2,688 s each on 16 vCPUs (AMD EPYC).", "search for the precursor's reaction in the layer with the learned potential PET-MAD and D3(BJ), 4 runs (252 to 267 atoms): 4,908 to 8,944 s each on 16 vCPUs (AMD EPYC).", "r²SCAN+rVV10 relaxation of a molecule in the DFT code, with the learned potential PET-MAD choosing the steps (17 atoms): 42 s on 8 vCPUs (AMD EPYC).", "r²SCAN+rVV10 single point of a molecule in the DFT code, with a search for lower electronic states (17 atoms): 45 s on 8 vCPUs (AMD EPYC).", "r²SCAN+rVV10 relaxation, with the learned potential PET-MAD choosing the steps, 10 runs (235 to 267 atoms): 124 to 1,321 s each on 16 vCPUs (AMD EPYC, Intel Xeon).", "anneals by molecular dynamics, and relaxations with a learned potential, and not DFT, 4 runs (252 to 267 atoms): 132 to 214 s each on one shared H100.", "a run of the DFT code that needed more memory, 6 runs (235 to 267 atoms): 815 to 2,563 s each on 16 vCPUs (AMD EPYC, Intel Xeon).", "r²SCAN+rVV10 single point, with a search for lower electronic states, 7 runs (252 to 267 atoms): 906 to 3,286 s each on 32 vCPUs (AMD EPYC, Intel Xeon).", "r²SCAN+rVV10 single point, with a search for lower electronic states, 4 runs (235 to 252 atoms): 2,538 to 3,777 s each on 16 vCPUs (AMD EPYC, Intel Xeon).", "r²SCAN+rVV10 held relaxation, with the learned potential PET-MAD choosing the steps, 3 runs (252 to 267 atoms): 631 to 1,039 s each on 16 vCPUs (AMD EPYC).", "rev-vdW-DF2 single point, with a search for lower electronic states, 7 runs (235 to 267 atoms): 968 to 5,220 s each on 16 vCPUs (AMD EPYC, Intel Xeon).", "optB88-vdW single point, with a search for lower electronic states, 6 runs (250 to 267 atoms): 1,152 to 2,860 s each on 16 vCPUs (AMD EPYC, Intel Xeon).", "rev-vdW-DF2 single point of a molecule in the DFT code, with a search for lower electronic states (17 atoms): 36 s on 8 vCPUs (AMD EPYC).", "optB88-vdW single point of a molecule in the DFT code, with a search for lower electronic states (17 atoms): 38 s on 8 vCPUs (AMD EPYC).", "r²SCAN+rVV10 search for a saddle in the DFT code, with the learned potential PET-MAD choosing the steps, 2 runs (252 atoms): 950 to 2,500 s each on 16 vCPUs (AMD EPYC, Intel Xeon).", "r²SCAN+rVV10 search for a saddle in the DFT code, with the learned potential PET-MAD choosing the steps (252 atoms): 2,215 s on 32 vCPUs (AMD EPYC).", "r²SCAN+rVV10 relaxation, with the learned potential PET-MAD choosing the steps (252 atoms): 3,408 s on 32 vCPUs (AMD EPYC).", "optB88-vdW single point, with a search for lower electronic states, 3 runs (235 to 252 atoms): 702 to 920 s each on 32 vCPUs (AMD EPYC, Intel Xeon).", "rev-vdW-DF2 single point, with a search for lower electronic states, 2 runs (252 atoms): 1,709 to 1,990 s each on 32 vCPUs (Intel Xeon)."]}